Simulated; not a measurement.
{"formula": "PtP2", "space_group": "Pa-3", "property": "surface energy and band edges", "of": {"face": "(1 1 1)", "terminations": ["half a plane of P, with 3 P at 0.73 Å beneath it as cut", "half a plane of P, with P at 0.73 Å beneath it as cut"]}, "method": {"name": "r²SCAN on a slab", "program": "dft"}, "notes": ["The cut leaves half of one plane on each side, and a face that ends in a whole plane can have very different values.", "The cut breaks 13.2 Pt–P (2.40 Å) and 4.4 P–P (2.18 Å) bonds per nm², for the two new faces together.", "The slab's two sides differ, so its energy and stress are their means, and any pair of numbers is in the order of the terminations.", "The slab is bare and stoichiometric. A learned potential (PET-OMat) chose its cut.", "The values leave out spin–orbit coupling.", "The remaining notes are on the crystal's structure and ground state.", "The gap in r²SCAN is typically 20 to 30% too narrow, by our tests."], "caution": "Some of these results are doubtful; see the notes after them.", "structure": {"cell": {"a": 5.725}, "sites": [["Pt", "4a", 0, 0, 0], ["P", "8c", 0.39, 0.39, 0.39]], "relaxed_in": "r²SCAN", "starting_structure": "a measured one from the Crystallography Open Database", "slab": {"atoms": 144, "thickness_A": 19.8, "surface_cell": {"a": 8.1, "b": 14.02, "gamma": 90.0}}}, "values": {"mean_surface_energy_J_per_m2": null, "ionisation_energy_eV": null, "electron_affinity_eV": null}, "ground_state": {"method": "r²SCAN", "program": "dft", "energy_above_hull_meV_per_atom": 0, "magnetic_order": "none"}, "notes_on_the_results": {"notes": ["As cut, the slab has an electric field inside, from a polar cut or from charge that passes between its sides, and it wasn't relaxed. Another termination of this face needn't have one. Such a field tilts a slab's levels, and makes its energy depend on its thickness. So its figures are unreliable, and none is given as a value.", "The remaining notes are on the crystal's structure and ground state.", "Learned potentials relaxed some other structures of this formula and put them higher, and DFT didn't calculate them, so one may still be lower."], "on_the_method": {"known_error": "None applies, since it gives no value."}}, "run_times": {"this_property": ["The learned potential PET-OMat, first guess at the structure, which DFT may not use (12 atoms): 9 s on 4 vCPUs (Intel Xeon).", "The learned potential PET-OMat, screening and relaxations of candidate slabs, 3 runs (at most 128 atoms): from 1.8 min (1 face) to 4.2 min (8 faces) on 16 vCPUs (AMD EPYC), summing to 8.2 min.", "r²SCAN relaxation in a fixed cell, 7 runs (cell with vacuum): from 14 s (48 atoms, 4 k-points, 6 steps) to 48 s (60 atoms, 12 k-points, 5 steps) on 16 vCPUs (AMD EPYC), summing to 3.0 min.", "r²SCAN single point, 8 runs: from 12 s (12 atoms, 150 k-points) to 83 s (12 atoms, 980 k-points) on 4 vCPUs (AMD EPYC), summing to 4.3 min.", "r²SCAN single point, 11 runs: from 10 s (48 atoms, 9 k-points, cell with vacuum) to 8.9 min (144 atoms, 28 k-points, cell with vacuum) on 16 vCPUs (AMD EPYC), summing to 17 min.", "r²SCAN single point with band energies, 2 runs (cell with vacuum): 67 s (36 atoms, 25 k-points, bands at 28 k-points) and 1.8 min (60 atoms, 20 k-points, bands at 22 k-points) on 16 vCPUs (AMD EPYC).", "r²SCAN single point with band energies, 2 runs (12 atoms, bands at 1 k-point): 8 s (5×5×5 k-mesh) and 8 s (54 k-points) on 4 vCPUs (AMD EPYC).", "HSE06 single point with band energies (12 atoms, 5×5×5 k-mesh, bands at 4 k-points): 19 s on 16 vCPUs (AMD EPYC).", "HSE06 single point, 3 runs (cell with vacuum): from 1.9 min (24 atoms, 9 k-points) to 13 min (48 atoms, 9 k-points) on 16 vCPUs (AMD EPYC), summing to 21 min.", "Together these used 14 vCPU-hours.", "These runs were for 5 cuts of its faces together."]}}